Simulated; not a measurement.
{"formula": "YZrGe4", "space_group": "Amm2", "property": "optical response and colour of a metal", "method": {"name": "r²SCAN", "program": "dft", "known_error": "In our tests on 21 metals, its reflectance near 633 nm missed the measured one by 4 percentage points in the median, but by 19 to 28 in copper, TiN and AuAl₂, and in an earlier test by 38 in VN."}, "notes": ["The spectrum is that of independent particles, without local fields or spin–orbit coupling. The free electrons' damping isn't calculated, but taken as 0.1 eV. The transitions between bands are smeared by 0.1 eV, and their lifetimes, which would smooth peaks and dips, are left out.", "A reflectance is a flat surface's at normal incidence, and the colour is that of its mirror reflection in daylight. They and ε are means over polarisations. The film is free-standing and has that mean ε, and the sunlight is AM1.5G. The sphere is far smaller than the wavelength, and a value for a range is a mean over photon energy.", "The lowest plasmon is taken as the first energy at which ε₁ rises through zero with an ε₂ under 2, or under 5 if that zero is sharp. The strongest peak of energy loss can lie far higher. Over 8 eV ε₁ often grazes zero, so the plasmon can be many eV wide, and another zero could have counted. Its energy hasn't been tested against measurement."], "structure": {"cell": {"a": 3.812, "b": 3.883, "c": 16.023}, "sites": [["Y", "2a", 0, 0, 0], ["Zr", "2b", 0.5, 0, 0.2155], ["Ge", "2a", 0, 0, 0.3539], ["Ge", "2a", 0, 0, 0.6691], ["Ge", "2b", 0.5, 0, 0.5664], ["Ge", "2b", 0.5, 0, 0.8507]], "relaxed_in": "r²SCAN", "starting_structure": "a guess, made by putting other elements into a known structure and scaling its cell"}, "values": {"unscreened_plasma_energy_of_free_electrons_eV": 3.96, "least_unscreened_plasma_energy_over_polarisations_eV": 2.17, "polarisation_of_plasmon_and_onset": "along a", "lowest_plasmon_eV": 16.6, "interband_onset_eV": null, "reflectance_percent": {"450 nm": 52, "550 nm": 52, "633 nm": 55, "650 nm": 56}, "permittivity_at_633_nm": {"ε1": 0.76, "ε2": 20}, "interband_ε2": {"0.5 eV": 58, "0.75 eV": 40, "1 eV": 34, "1.25 eV": 32, "1.5 eV": 29, "2 eV": 19, "3 eV": 17, "5 eV": 12}, "colour_CIELAB": {"L*": 77, "a*": 2, "b*": 1, "C*": 2}, "sunlight_absorbed_by_an_opaque_piece_percent": 42, "daylight_through_a_10_nm_film_percent": 24, "width_of_hyperbolic_range_eV": 0.0, "absorption_of_a_small_sphere_in_water_um2_per_um3": {"400 to 700 nm": 13, "700 to 1350 nm": 4.2}, "mean_interband_ε2_from_800_to_2500_nm": 37}, "ground_state": {"method": "r²SCAN", "program": "dft", "energy_above_hull_meV_per_atom": 6, "magnetic_order": "none"}, "notes_on_the_results": {"notes": ["The free electrons' plasma energy is 3.96 eV (4.7 along a, 4.5 along b and 2.2 along c). The plasmon is given for light polarised along a, where the crystal conducts best. That polarisation's ε₁ first rises through zero at 2.38 eV, but with an ε₂ of 17 that is too damped to count as a plasmon. The lowest zero that is sharp, or has little loss, is the plasmon at 16.60 eV.", "For light polarised along a, the ε₂ of the transitions between bands is already over 1 at 0.3 eV, the lowest energy that is looked at, so no onset is given. A clear window, in which it stays under 1 just above the plasmon, is looked for only where the plasmon lies under 5 eV.", "At 633 nm, by axis, ε is −4.1 + 21i along a, −4.5 + 19i along b and 11 + 19i along c. Depending on the polarisation, it reflects 58% along a, 58% along b and 48% along c, a contrast of 10 points.", "The absorption of a small sphere of it in water has no strong, clear peak between 0.5 and 5 eV, but rises to 42 μm² per μm³ by 5 eV. The sphere's plasmon needs ε₁ near −3.5 and a small ε₂.", "From 0.3 eV, the lowest energy that is looked at, to 2.50 eV, ε₁ is negative for one polarisation and positive for another, and that is the widest of several such stretches. But to count as hyperbolic it has to be larger in size than ε₂ in both, and no such range is 0.05 eV wide. Within that stretch it comes nearest at 0.61 eV, where ε is −22 + 75i along a, −37 + 71i along b and 15 + 28i along c."]}, "run_times": {"this_property": ["r²SCAN single point with independent-particle optics (6 atoms, 512 k-points, 256-point k-mesh for the optics, 85 bands, k·p interpolation between the k-points): 57 s on 4 vCPUs (AMD EPYC)."]}}